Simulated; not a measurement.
{"formula": "BaV2MoO8", "space_group": "C2/m", "property": "refractive index and optical absorption", "method": {"name": "r²SCAN+U by independent particles, moved to HSE06's gap, without excitons, local fields, phonons or spin–orbit coupling", "program": "dft", "known_error": "We have no test on magnets, and in our tests on 54 other crystals with direct gaps over 1.2 eV, it missed the refractive index measured below the gap by 3% on average."}, "notes": ["In a magnet one shift for all transitions is crude, and those within an ion's own shell, which colour many such crystals, are missing.", "The onsets share the error of HSE06's gap. In our one test on a magnet of a 4d or 5d metal HSE06's gap was about 2 eV wider than the measured one, and in 44 magnetic insulators of 3d metals it missed by 0.7 eV on average.", "The remaining notes are on the crystal's structure and ground state.", "The gap in r²SCAN+U may be too narrow, but a U on Mo or W can also open a gap in a crystal that is really a metal.", "r²SCAN+U can choose the wrong magnetic order, or give one to a crystal that really has none.", "With a U, an order of the d orbitals can distort a crystal far more than it really does."], "caution": "Some of these results are doubtful; see the notes after them.", "values": {"refractive_index_at_long_wavelengths": 2.2, "electronic_permittivity": 4.84, "refractive_index_at_589_nm": 2.46, "refractive_index_at_589_nm_by_polarisation": {"at 12° from c": 2.36, "along b": 2.45, "at 13° from a": 2.56}, "birefringence_at_long_wavelengths": 0.034, "birefringence_at_589_nm": 0.196, "abbe_number": null, "onset_of_direct_absorption_at_1_per_μm_eV": 1.62, "onset_above_band_gap_eV": 0.17, "onset_of_direct_absorption_at_10_per_μm_eV": 2.54, "direct_absorption_at_589_nm_per_μm": 0.1, "efficiency_of_an_ideal_solar_cell_0.5_μm_thick_by_direct_absorption_percent": 16.7}, "structure": {"cell": {"a": 9.639, "b": 5.523, "c": 7.252, "beta": 90.75}, "sites": [["Ba", "2a", 0, 0, 0], ["V", "4i", 0.3329, 0, 0.7469], ["Mo", "2c", 0, 0, 0.5], ["O", "4i", 0.1606, 0, 0.6728], ["O", "4i", 0.3357, 0, 0.9737], ["O", "8j", 0.0833, 0.2417, 0.3258]], "relaxed_in": "r²SCAN+U (U = 1 eV on V and 2.7 eV on Mo)", "starting_structure": "a calculated one from the Alexandria database"}, "ground_state": {"method": "r²SCAN+U", "program": "dft", "energy_above_hull_meV_per_atom": 25, "magnetic_order": "antiferromagnetic"}, "notes_on_the_results": {"notes": ["Every transition is moved up by 0.21 eV, which makes the least direct gap 1.48 eV, as in HSE06. The band gap in HSE06 is 1.45 eV, and without phonons nothing is absorbed between the two.", "The transition across r²SCAN+U's least direct gap is forbidden or nearly so: its Kane energy 2|p|²/m is under 0.01 eV. No transition at that point up to 3.0 eV higher has a mean Kane energy of 1 eV.", "Some polarisation reaches 1 per μm at 1.53 eV, but from 1.79 to 2.17 eV none does, and only at 2.54 eV do they all. The first polarisation lies along b and the last along b, 0° apart. In between, the strongest absorption falls back to 0.08 per μm, at 2.14 eV.", "Up to 8 eV, the mean ε₂, smoothed by 0.1 eV, has 5 peaks, of which the lowest in energy and the most prominent are 0.19 at 1.7 eV, 2.7 at 2.9 eV, 5.1 at 4.7 eV and 4.2 at 5.9 eV.", "Light of 589 nm lies above the direct gap, so the index there is the real part of a complex one, which we haven't tested and which can change fast with the wavelength. The mean index rises by 0.4574 from 656 to 486 nm, for an Abbe number of 3.2, which doesn't count, since the crystal absorbs at or near those wavelengths.", "Sunlight (AM1.5G) offers 30.7 mA/cm² above the band gap of 1.45 eV, of which a film 500 nm thick on a mirror, with no reflection at its front, absorbs 16.0. With only the radiative loss of a perfect absorber with that gap, a film's efficiency would be 16.7%.", "A weaker band lies below the main absorption, and the onset at 1 per μm may be either's.", "HSE06 can hold up moments and open a false gap in a compound of a 4d or 5d metal that is really a metal, as many ruthenates and molybdates are.", "The remaining notes are on the crystal's structure and ground state.", "The crystal's relaxation began in space group P-3m1 with 12 atoms in the primitive cell, and didn't keep that symmetry."]}, "run_times": {"this_property": ["HSE06 single point with band energies, 2 runs (24 atoms, 30 k-points, bands at 5 k-points, spin-polarised): 73 to 92 s each on 16 vCPUs (AMD EPYC).", "PBEsol+U single point, 2 runs (24 atoms, 9 k-points, spin-polarised): 12 to 13 s each on 4 vCPUs (AMD EPYC).", "PBEsol+U search for the lowest filling of the orbitals (24 atoms, 9 k-points, spin-polarised, light settings): 63 s on 4 vCPUs (AMD EPYC).", "r²SCAN+U single point with independent-particle optics (24 atoms, 144 k-points, 217 bands, k·p interpolation between the k-points, spin-polarised): 2.2 min on 16 vCPUs (AMD EPYC).", "r²SCAN+U single point with independent-particle optics (24 atoms, 144 k-points, 1 k-point for the optics, 72 empty bands, spin-polarised): 51 s on 16 vCPUs (AMD EPYC).", "Together these used 98 vCPU-minutes."]}}